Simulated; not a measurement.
{"title": "A matched pair for the selective deposition of HfO₂: HfCl₄, with Hacac as the inhibitor, on Mo(110) and on SiO₂", "precursor": "HfCl₄ [hafnium tetrachloride]", "inhibitor": "Hacac [acetylacetone (enol)]", "co-reactant": "H₂O [water]", "series": ["Selective deposition: HfCl₄ [hafnium tetrachloride], after Hacac [acetylacetone (enol)], on two surfaces. The first is each member in turn, and the second is amorphous SiO₂ with 4.1 OH per nm²", "Selective deposition: each precursor, after Hacac [acetylacetone (enol)], on two surfaces. The first is bare Mo(110), and the second is amorphous SiO₂ with 4.1 OH per nm²", "Selective deposition: HfCl₄ [hafnium tetrachloride], after each inhibitor, on two surfaces. The first is bare Mo(110), and the second is amorphous SiO₂ with 4.1 OH per nm²"], "method": "Plane-wave PAW DFT, on periodic slabs. Learned potentials quenched any glass and proposed the poses and paths, and r²SCAN+rVV10 refined the lowest, so it gives the structures, bond lengths and charges. The other functionals' energies are single points on those structures, with hybrids only where the slab has a gap. A lower pose or path may exist, and only a few sorts of first reaction were searched. On a layer those were up to three sorts at what is left of the surface, and one attack on the inhibitor.", "known_errors": "Such calculations failed our test of whether they predict a measured selectivity. A kinetic rule, which we fixed beforehand, turned their energies into a call of growth on one surface, on the other, or with no selectivity. It was right for 22 of 50 published cases (44%), where always saying “no selectivity” is right for 25. Of the 25 selective cases it got 6 and had 3 backwards, and it called 9 of the other 25 selective. Where all the functionals agreed it was right for 19 of 38. On 24 further cases it got 11, as does that same guess. This tests the slabs, the energies and that rule together, and says nothing of any one energy's accuracy. The simpler comparisons of rates that are given here weren't tested themselves, and neither they nor the methods' agreement should be read as a forecast of whether or where a film grows. Each surface is one small, ideal patch, which is taken to stay as it is. A rate is that of the most reactive site that was found, however scarce, so a face with few such sites can seem as reactive as one with many. Steps, grain boundaries, dirt, later reactions, the precursor's decomposition in the gas and the growth of nuclei are left out, so a ratio of first steps' rates isn't a film's selectivity. This method's transition states missed our check against measurements: r²SCAN+rVV10 put 18 of 19, mostly of small molecules on silicon and metals, lower against the gas than experiments do, and was off by 0.38 eV on average (76% of their mean size, or 3.7 decades in a rate at 250 °C), and rev-vdW-DF2 by 0.30 eV (59%). A second check judged r²SCAN+rVV10's mean errors by pass marks that we fixed beforehand. Its measurements are mostly of small molecules, and its desorptions mostly of weakly bound ones, near 200 K. The 55 free-energy barriers to desorption from metals were 22% off, mostly too high, which passes, but is no better than guessing one value for all (rev-vdW-DF2 was 30% off, mostly too low, and misses). Without Au and Ag r²SCAN+rVV10's error is 32%, which would miss. The 31 on bare oxides and graphite were 18% off, which passes (rev-vdW-DF2 was 29% off, and misses). The 20 prefactors of desorption were 1.5 decades off, mostly too high, which only just passes, but is no better than guessing one value for all. The 16 free-energy barriers to a first reaction on metals were 26% off, mostly too low, which misses (rev-vdW-DF2 was 26% off, mostly too low, and misses). The 14 free-energy barriers to a layer's decomposition on metals were 51% off, mostly too high, which misses, and is no better than guessing one value for all (rev-vdW-DF2 was 50% off, and misses). The worst was four times too high, in a perfect layer that left its fragments no free site, and 3 more layers gave no value. The 10 chances that a precursor reacts at a collision were 4.2 decades off, too high in 8, which misses, and is no better than guessing one value for all (rev-vdW-DF2 was 4.0 decades off, too high in 8, and misses). About half of those references are our estimates from the dose that saturates a face, whereas the calculation is for its best site. The 12 chances that H₂ or CH₄ reacts at a collision with a metal were 1.6 decades off, too high in 12, which passes (rev-vdW-DF2 was 1.0 decades off, too high in 10, and passes). The 43 full layers' densities were 27% off, which misses. On metals the outcome was right for 42 of 43 molecules that react on heating, and 18 of 27 that leave whole, which misses. Another 5 of its slowest cases hadn't ended. No rate was checked for a precursor of Mo, Ru or Hf, on a native oxide, or for any precursor on a layer. The SiO₂ slab isn't in its lowest form. The values here count from the slab as it was prepared, unless they say otherwise.", "definitions": "Energies are electronic ones, in eV, with no zero-point term. A binding energy, a top and a reaction energy count from the surface and the molecule apart, and are negative where they lie lower. A reaction's top is its highest saddle, or what stands in for one, and its products may lie higher still. Its barrier is that top above the whole molecule's bound state, as it's given. No barrier was searched between that state and the gas or a path's start, so the desorption barrier is taken as the binding's size. A reaction's values are those of the site where its path was followed, and its product may lie lower at another. A table of the fastest reaction's rates takes each method's own fastest at each temperature. But on a layer each reaction's way in from the gas was followed too, and gives the top where it's the harder step. A layer's loss counts from the intact layer, with any co-reactant apart. It's that of one of the better-held molecules, so a weaker one may go sooner, and the last ones later. A method that has no value for it is given r²SCAN+rVV10's in the fates. Those and the uptakes are a freshly dosed layer's, before any co-reactant. A star marks what is bound to the surface, and ·H a molecule or ligand that has taken up a hydrogen.", "rates": {"about": "Rates are by transition-state theory, from each named method's energies on r²SCAN+rVV10's structures, with a value for each temperature. The spread is the range of the methods' logarithms. rev-vdW-DF2 and optB88-vdW are close kin, so their agreement shows little. Gases are ideal, with their translation, rigid rotation, symmetry number and spin. Calculated vibrations are r²SCAN+rVV10's harmonic ones, of the whole molecule and of the surface's light atoms that it engages. A small imaginary one counts as real, and any under 50 cm⁻¹ is raised to that. Vibrations from the clean face are r²SCAN+rVV10's harmonic ones for the same sort of state without the inhibitor, so they leave out any entropy that crowding takes. Estimated vibrations come from a rule of ours, which turns a gas's rigid motions into soft vibrations and is fitted to calculated ones, so their prefactors are only typical ones. On 919 calculated states, most of them outside that fit, it misses the free energy's thermal part by 12% on average (about 13-fold in a rate at 280 °C), and by far more with bulky ligands, so it's shifted to match a like calculated state where there is one. Every site is taken to cover 0.2 nm², to match the calculated one, to ignore its neighbours and to trap each molecule that strikes it while it's empty. Desorption follows from that by detailed balance. “At once” marks a constant over kT/h, about 10¹³ s⁻¹, where this theory fails and no spread is given. A reaction's rate is how fast an unreacted site is converted for good, if that were its only reaction. A product can fall back until its by-product leaves, or until a further step uses it up, which is assumed to take a second. Only the time that a site spends unreacted is counted, so a rate can exceed that step's. A layer's group that leaves as a molecule counts as lost only once it's in the gas. An H atom that splits off an arriving molecule on a metal is assumed not to return. The rate includes the wait for a molecule, so it can't exceed the collisions, and methods that all reach that limit may still differ on the barrier. Tunnelling, other conformers and a weakly bound molecule's free gliding are left out, so the spread isn't the whole error. These are single steps on an ideal face, and not rates of growth.", "celsius": [150, 250, 350], "pressures_Pa": {"precursor": 10, "inhibitor": 100, "co-reactant": 100}}, "surfaces": {"Mo(110)": {"is": "bare Mo(110)", "work_function_eV": {"r²SCAN+rVV10": 4.74}}, "SiO₂": {"is": "amorphous SiO₂ with 4.1 OH per nm²", "note": "This is one patch of 1.5 nm² of one glass, whose sites differ from each other and from other patches'. It has strained small rings, and hollows about 5 Å deep.", "slab's_band_edges_from_the_vacuum_eV": {"r²SCAN+rVV10": {"highest_filled": -8.15, "lowest_empty": -1.93}, "HSE06-D3(BJ)": {"highest_filled": -9.09, "lowest_empty": -1.75}}}}, "precursor_on_the_clean_surfaces": {"Mo(110)": {"cell": "1.12 nm², 64 atoms before the gas, 3×3 k-points and 510 eV", "whole_molecule": {"held_by": "4 bonds between its Hf and the face's Mo and 6 bonds between its Cl and the face's Mo", "shortest_distances_Å": {"its Hf to the face's Mo": 2.73, "its Cl to the face's Mo": 2.55}, "its_most_stretched_bond": "Hf–Cl, by 17%", "bader_charge_of_the_bound_molecule_e": -1.01, "binding_energy_eV": {"r²SCAN+rVV10": -3.23, "rev-vdW-DF2": -2.88, "optB88-vdW": -2.82, "spread": "0.41 eV (13%)"}, "vibrations": "calculated", "desorption": {"log10_prefactor_per_second_at_250_C": 17.1, "log10_rate_constant_per_second": {"r²SCAN+rVV10": [-20.1, -13.0, -8.2], "rev-vdW-DF2": [-15.9, -9.6, -5.3], "optB88-vdW": [-15.2, -9.0, -4.9], "spread": [4.9, 4.0, 3.3]}}}, "fastest_reaction_by_r²SCAN+rVV10_at_250_C": {"equation": "HfCl₄ → HfCl₃* + Cl*", "doubts": ["Some of these results are doubtful; see the notes after them."], "sort": "scission of its Hf–Cl bond", "lengths_at_its_top_Å": {"Hf–Cl, parting": 3.17}, "bader_charge_of_the_gas's_atoms_at_its_end_e": -1.1, "barrier_eV": {"r²SCAN+rVV10": 0.05, "rev-vdW-DF2": 0.04, "optB88-vdW": 0.06, "spread": "0.02 eV"}, "top_eV": {"r²SCAN+rVV10": -3.18, "rev-vdW-DF2": -2.84, "optB88-vdW": -2.76, "spread": "0.42 eV (13%)"}, "reaction_energy_eV": {"r²SCAN+rVV10": -3.18, "rev-vdW-DF2": -2.85, "optB88-vdW": -2.76, "spread": "0.42 eV (13%)"}, "vibrations": "calculated and estimated", "log10_prefactor_per_second_at_250_C": 13.1, "notes_on_the_results": {"doubts": ["By r²SCAN+rVV10 at 250 °C its product mostly falls back, so its rate rests on the assumed further step, and would be higher if that is quicker, as when its parts move apart on the metal or one of them desorbs.", "Its product is only a shoulder just past the saddle, and no settled form of it was found.", "Its top has no imaginary vibration among the atoms that were moved, so it's very flat, or needs more of the face to move."]}}, "log10_rate_of_the_fastest_reaction_per_site_per_second": {"r²SCAN+rVV10": [-0.6, -0.5, -0.4], "rev-vdW-DF2": [-0.4, -0.3, -0.3], "optB88-vdW": [-0.7, -0.6, -0.5], "spread": [0.3, 0.3, 0.2]}}, "SiO₂": {"cell": "1.45 nm², 101 atoms before the gas, 1×1 k-points and 540 eV", "whole_molecule": {"held_by": "2 bonds between its Hf and the face's O and 2 hydrogen bonds between its Cl and the face's H", "shortest_distances_Å": {"its Hf to the face's O": 2.32, "its Cl to the face's H": 2.36}, "its_most_stretched_bond": "Hf–Cl, by 6%", "bader_charge_of_the_bound_molecule_e": -0.04, "binding_energy_eV": {"r²SCAN+rVV10": -1.32, "rev-vdW-DF2": -1.03, "optB88-vdW": -1.28, "HSE06-D3(BJ)": -1.36, "ωB97M-V": -1.44, "spread": "0.41 eV (31%)"}, "vibrations": "calculated", "desorption": {"log10_prefactor_per_second_at_250_C": 17.4, "log10_rate_constant_per_second": {"r²SCAN+rVV10": [3.0, 5.7, 7.6], "rev-vdW-DF2": [6.4, 8.5, 9.9], "optB88-vdW": [3.5, 6.2, 8.0], "HSE06-D3(BJ)": [2.5, 5.4, 7.3], "ωB97M-V": [1.6, 4.6, 6.7], "spread": [4.8, 3.9, 3.2]}}}, "fastest_reaction_by_r²SCAN+rVV10_at_250_C": {"equation": "O–H* + HfCl₄ → O–HfCl₃* + HCl", "sort": "exchange of its Cl with the face's O–H", "lengths_at_its_top_Å": {"O–H, parting": 1.39, "H–Cl, forming": 1.43, "Hf–O, forming": 2.1}, "barrier_eV": {"r²SCAN+rVV10": 0.59, "rev-vdW-DF2": 0.57, "optB88-vdW": 0.59, "HSE06-D3(BJ)": 0.63, "ωB97M-V": 0.72, "spread": "0.15 eV (25%)"}, "top_eV": {"r²SCAN+rVV10": -0.73, "rev-vdW-DF2": -0.47, "optB88-vdW": -0.69, "HSE06-D3(BJ)": -0.73, "ωB97M-V": -0.72, "spread": "0.26 eV (36%)"}, "reaction_energy_with_the_by_product_in_the_gas_eV": {"r²SCAN+rVV10": -0.56, "rev-vdW-DF2": -0.43, "optB88-vdW": -0.59, "HSE06-D3(BJ)": -0.66, "ωB97M-V": -0.67, "spread": "0.24 eV (43%)"}, "desorption_barrier_of_the_by_product_eV": {"r²SCAN+rVV10": 0.5, "rev-vdW-DF2": 0.4, "optB88-vdW": 0.49, "HSE06-D3(BJ)": 0.43, "ωB97M-V": 0.49, "spread": "0.10 eV (20%)"}, "vibrations": "calculated", "log10_prefactor_per_second_at_250_C": 12.5}, "log10_rate_of_the_fastest_reaction_per_site_per_second": {"r²SCAN+rVV10": [4.2, 4.1, 4.0], "rev-vdW-DF2": [4.1, 3.7, 3.1], "optB88-vdW": [4.2, 4.1, 4.0], "HSE06-D3(BJ)": [4.2, 4.1, 4.0], "ωB97M-V": [4.1, 4.1, 4.0], "spread": [0.1, 0.4, 0.9]}}}, "inhibitor_on_the_clean_surfaces": {"Mo(110)": {"cell": "1.12 nm², 64 atoms before the gas, 3×3 k-points and 540 eV", "whole_molecule": {"held_by": "2 bonds between its O and the face's Mo and 6 bonds between its C and the face's Mo", "shortest_distances_Å": {"its O to the face's Mo": 2.04, "its C to the face's Mo": 2.22}, "its_most_stretched_bond": "C–O, by 10%", "bader_charge_of_the_bound_molecule_e": -1.25, "binding_energy_eV": {"r²SCAN+rVV10": -2.92, "rev-vdW-DF2": -2.55, "optB88-vdW": -2.43, "spread": "0.49 eV (17%)"}, "vibrations": "calculated", "desorption": {"log10_prefactor_per_second_at_250_C": 20.3, "log10_rate_constant_per_second": {"r²SCAN+rVV10": [-14.8, -8.1, -3.6], "rev-vdW-DF2": [-10.4, -4.5, -0.5], "optB88-vdW": [-9.0, -3.3, 0.4], "spread": [5.8, 4.8, 4.0]}}}, "fastest_reaction_by_r²SCAN+rVV10_at_250_C": {"equation": "Hacac → C₅H₇O₂* + H*, by C–H scission", "doubts": ["Some of these results are doubtful; see the notes after them."], "sort": "scission of one of its C–H bonds", "lengths_at_its_top_Å": {"C–H, parting": 1.49}, "bader_charge_of_the_gas's_atoms_at_its_end_e": -1.76, "barrier_eV": {"r²SCAN+rVV10": 0.21, "rev-vdW-DF2": 0.19, "optB88-vdW": 0.23, "spread": "0.04 eV (19%)"}, "top_eV": {"r²SCAN+rVV10": -2.71, "rev-vdW-DF2": -2.35, "optB88-vdW": -2.2, "spread": "0.51 eV (19%)"}, "vibrations": "calculated", "log10_prefactor_per_second_at_250_C": 13.2, "notes_on_the_results": {"doubts": ["Its reaction energy is that of a lower form of the product, to which no way was calculated."]}}, "log10_rate_of_the_fastest_reaction_per_site_per_second": {"r²SCAN+rVV10": [5.4, 5.4, 5.3], "rev-vdW-DF2": [5.4, 5.4, 5.3], "optB88-vdW": [5.4, 5.4, 5.3], "spread": [0.0, 0.0, 0.0]}, "other_reactions": [{"equation": "Hacac → acac* + H*, by O–H scission", "r²SCAN+rVV10": {"top_eV": -2.21}}]}, "SiO₂": {"cell": "1.45 nm², 101 atoms before the gas, 1×1 k-points and 540 eV", "whole_molecule": {"held_by": "1 hydrogen bond between its O and the face's H", "shortest_distances_Å": {"its O to the face's H": 1.67}, "bader_charge_of_the_bound_molecule_e": 0.05, "binding_energy_eV": {"r²SCAN+rVV10": -1.15, "rev-vdW-DF2": -1.07, "optB88-vdW": -1.32, "HSE06-D3(BJ)": -1.18, "ωB97M-V": -1.15, "spread": "0.25 eV (22%)"}, "vibrations": "calculated", "desorption": {"log10_prefactor_per_second_at_250_C": 18.1, "log10_rate_constant_per_second": {"r²SCAN+rVV10": [5.5, 7.9, 9.5], "rev-vdW-DF2": [6.5, 8.7, 10.2], "optB88-vdW": [3.5, 6.3, 8.2], "HSE06-D3(BJ)": [5.1, 7.6, 9.3], "ωB97M-V": [5.5, 7.9, 9.6], "spread": [3.0, 2.4, 2.0]}}}, "fastest_reaction_by_r²SCAN+rVV10_at_250_C": {"equation": "OH* + Hacac → acac* + H₂O", "doubts": ["Some of these results are doubtful; see the notes after them."], "sort": "condensation of its O–H with the face's O–H group", "lengths_at_its_top_Å": {"O–H, parting": 1.37, "Si–O, parting": 1.82, "H–O, forming": 1.07, "Si–O, forming": 1.77}, "barrier_eV": {"r²SCAN+rVV10": 1.35, "rev-vdW-DF2": 1.36, "optB88-vdW": 1.5, "HSE06-D3(BJ)": 1.45, "ωB97M-V": 1.43, "spread": "0.15 eV (11%)"}, "top_eV": {"r²SCAN+rVV10": 0.2, "rev-vdW-DF2": 0.3, "optB88-vdW": 0.18, "HSE06-D3(BJ)": 0.27, "ωB97M-V": 0.28, "spread": "0.12 eV (60%)"}, "desorption_barrier_of_the_by_product_eV": {"r²SCAN+rVV10": 0.53, "rev-vdW-DF2": 0.36, "optB88-vdW": 0.45, "HSE06-D3(BJ)": 0.33, "ωB97M-V": 0.49, "spread": "0.20 eV (38%)"}, "vibrations": "calculated", "log10_prefactor_per_second_at_250_C": 11.8, "notes_on_the_results": {"doubts": ["A stretch of its way has no located saddle, and a higher one may lie there."]}}, "log10_rate_of_the_fastest_reaction_per_site_per_second": {"r²SCAN+rVV10": [-4.3, -3.6, -3.2], "rev-vdW-DF2": [-5.4, -4.6, -4.0], "optB88-vdW": [-4.3, -3.5, -3.0], "HSE06-D3(BJ)": [-4.3, -4.2, -3.7], "ωB97M-V": [-4.2, -4.0, -3.8], "spread": [1.2, 1.1, 1.0]}, "other_reactions": [{"equation": "Hacac → acac* + H*, by O–H scission, opening one of the face's Si–O bonds", "r²SCAN+rVV10": {"top_eV": 0.27}, "notes_on_the_results": {"doubts": ["At 250 °C its product mostly falls back."]}}]}}, "inhibitor_layers": {"Mo(110)": {"form": "a layer of C₅H₇O₂ from Hacac, held by C–Mo and O–Mo bonds (Hacac → C₅H₇O₂* + ½ H₂)", "height_Å": 4.3, "bonds_to_the_face": {"C–Mo": {"for_each_molecule": 4.0, "mean_Å": 2.37}, "O–Mo": {"for_each_molecule": 4.6, "mean_Å": 2.19}}, "share_of_the_face_hidden_from_above": 0.97, "widest_opening_from_above_Å": 0.9, "widest_opening_with_one_missing_Å": 2.8, "energy_of_adding_the_first_eV": {"r²SCAN+rVV10": -3.29, "rev-vdW-DF2": -3.01, "optB88-vdW": -2.99, "spread": "0.30 eV (9%)"}, "loss_by_H₂O": {"equation": "C₅H₇O₂* + H₂O → Hacac + OH* (one of its paths)", "doubts": ["Some of these results are doubtful; see the notes after them."], "top_eV": {"r²SCAN+rVV10": 0.9, "rev-vdW-DF2": 1.06, "optB88-vdW": 1.0, "spread": "0.16 eV (18%)"}, "reaction_energy_with_the_by_product_in_the_gas_eV": {"r²SCAN+rVV10": 0.92, "rev-vdW-DF2": 0.76, "optB88-vdW": 0.76, "spread": "0.16 eV (17%)"}, "vibrations": "calculated", "notes_on_the_results": {"doubts": ["Its saddle is very loose, or another motion's.", "This is of H₂O's binding. The face has rearranged under the bound molecule, in that 1 of its Mo–O bonds parted. The binding includes that, and no barrier to it was searched for.", "The layer is crowded, in that its weakest molecule gains 2.1 eV less than a lone one in r²SCAN+rVV10. Any one molecule's loss can relieve that, so a fast loss may only thin the layer."]}}}, "SiO₂": {"doubts": ["Some of these results are doubtful; see the notes after them."], "molecules_in_the_cell": 1, "molecules_per_nm2": 0.7, "height_Å": 4.3, "bonds_to_the_face": {"O–Si": {"for_each_molecule": 2.0, "mean_Å": 1.82}}, "hydrogen_bonds": {"the face's O–H to its O": {"for_each_molecule": 1.0, "mean_Å": 1.97}}, "share_of_the_face_hidden_from_above": 0.24, "widest_opening_from_above_Å": 8.0, "face's_protons_left_in_the_cell": {"O–H": 7}, "energy_of_adding_the_first_eV": {"r²SCAN+rVV10": -1.19, "rev-vdW-DF2": -1.0, "optB88-vdW": -1.19, "HSE06-D3(BJ)": -1.16, "ωB97M-V": -1.25, "spread": "0.25 eV (21%)"}, "notes_on_the_results": {"doubts": ["By r²SCAN+rVV10 this form wouldn't be taken up in 100 s at 100 Pa and then stay for a second, between 100 and 300 °C, so the layer may not form.", "The layer that we call full hides 24% of the face, not counting the face's own groups, and has an opening 8.0 Å wide. One more molecule can be added, and only our criterion on its energy stops the layer there."]}}}, "precursor_on_a_full_layer": {"Mo(110)": {"cell": "1.54 nm², with 158 atoms in the slab and its layer, 2×2 k-points and a cutoff of 540 eV", "whole_molecule": {"held_by": "no bond or hydrogen bond, going by distances", "shortest_distances_Å": {"its Hf to an inhibitor's H": 2.56}, "height_of_its_Hf_above_the_undisturbed_layer's_highest_heavy_atom_Å": 2.5, "bader_charge_of_the_bound_molecule_e": -0.03, "binding_energy_eV": {"r²SCAN+rVV10": -0.51, "rev-vdW-DF2": -0.41, "optB88-vdW": -0.6, "spread": "0.19 eV (37%)"}, "vibrations": "estimated", "desorption": {"log10_prefactor_per_second_at_250_C": 16.5, "log10_rate_constant_per_second": {"r²SCAN+rVV10": [11.8, 12.7, "at once"], "rev-vdW-DF2": [12.9, "at once", "at once"], "optB88-vdW": [10.7, 11.8, 12.5], "spread": [2.2, null, null]}}}, "reactions": "The products of scission of its Hf–Cl bond didn't keep their bonds as DFT relaxed them. The products of an attack at the O that anchors the inhibitor, with a ligand going to the face's Mo didn't keep their bonds as DFT relaxed them."}, "SiO₂": "It wasn't calculated, since this layer isn't shown to stay at any of these temperatures, by any of the methods."}, "precursor_on_a_layer_with_one_molecule_missing": {"Mo(110)": {"cell": "1.54 nm², with 144 atoms in the slab and its layer, 2×2 k-points and a cutoff of 540 eV", "not_searched": ["No further reaction was searched, since in the learned potential the precursor reacts freely with the face itself."], "whole_molecule": {"held_by": "bonding of its Hf to an inhibitor's O, bonding of its Cl to the face's Mo and bonding of its Hf to the face's Mo", "shortest_distances_Å": {"its Hf to the face's Mo": 3.1, "its Cl to the face's Mo": 2.5, "its Hf to an inhibitor's O": 2.18}, "height_of_its_Hf_above_the_undisturbed_layer's_highest_heavy_atom_Å": -0.2, "bader_charge_of_the_bound_molecule_e": -0.3, "binding_energy_eV": {"r²SCAN+rVV10": -1.54, "rev-vdW-DF2": -1.25, "optB88-vdW": -1.42, "spread": "0.29 eV (19%)"}, "vibrations": "estimated", "desorption": {"log10_prefactor_per_second_at_250_C": 17.1, "log10_rate_constant_per_second": {"r²SCAN+rVV10": [0.0, 3.3, 5.5], "rev-vdW-DF2": [3.5, 6.1, 7.8], "optB88-vdW": [1.4, 4.4, 6.5], "spread": [3.5, 2.8, 2.3]}}}, "fastest_reaction_by_r²SCAN+rVV10_at_250_C": {"equation": "HfCl₄ → HfCl₃* + Cl*", "doubts": ["Some of these results are doubtful; see the notes after them."], "sort": "scission of its Hf–Cl bond", "lengths_at_its_top_Å": {"Hf–Cl, parting": 3.24}, "barrier_eV": {"r²SCAN+rVV10": 0.08, "rev-vdW-DF2": 0.1, "optB88-vdW": 0.22, "spread": "0.14 eV"}, "top_eV": {"r²SCAN+rVV10": -1.46, "rev-vdW-DF2": -1.15, "optB88-vdW": -1.2, "spread": "0.31 eV (21%)"}, "reaction_energy_eV": {"r²SCAN+rVV10": -1.74, "rev-vdW-DF2": -1.35, "optB88-vdW": -1.41, "spread": "0.39 eV (22%)"}, "vibrations": "from the clean face and estimated", "log10_prefactor_per_second_at_250_C": 13.1, "notes_on_the_results": {"doubts": ["By r²SCAN+rVV10 at 250 °C its product mostly falls back, so its rate rests on the assumed further step, and would be higher if that is quicker, as when its parts move apart on the metal or one of them desorbs."]}}, "log10_rate_of_the_fastest_reaction_per_site_per_second": {"r²SCAN+rVV10": [2.4, 1.9, 0.2], "rev-vdW-DF2": [1.2, -1.0, -2.9], "optB88-vdW": [-0.2, -0.6, -2.5], "spread": [2.6, 2.9, 3.1]}}, "SiO₂": "It wasn't calculated, since this layer isn't shown to stay at any of these temperatures, by any of the methods."}, "comparison": {"about": "These are calculated steps on ideal slabs, and no forecast of whether or where a film grows, even where the methods agree. A rule that we built on such steps called 22 of 50 published cases of selective deposition rightly (44%), where always saying “no selectivity” gets 25. What follows comes from the same states as the rates above. The precursor's uptake is how often an empty site gains it for at least a second. Where the bound molecule stays that long, every collision is assumed to count, less any that a calculated saddle before that state turns back. Otherwise it's the collisions times the chance of its likeliest reaction that leaves its central atom there. It has a range where a product can fall back or carry that atom off, or where the whole molecule, if it ignored its neighbours, would fill most sites but leaves within a second, as the further step that uses that state up takes a second or no time. Where r²SCAN+rVV10 has a by-product leave within that second, its calculated exit is the further step, and gives no range. By our own criterion the inhibitor stays where a lone molecule takes the layer's form within 100 s at 100 Pa, and then can't return to the gas within a second. A form that loses an H to a metal, or an acidic one to a bare metallic nitride's N or a metal's adsorbed O (whose hop to the metal is assumed), stays instead unless it's over 0.2 eV uphill in free energy, with that H adsorbed or gone as H₂ at 0.1 Pa, and always where we lack the H's energy. The layer is then taken to be complete, unless heat removes one of its molecules, or takes one over the top of a scission on a metal (other than a β hydrogen's), within a second, which may only thin it, and the precursor then has no rate. Nor has it where a form that wouldn't last crosses such a top, or loses one of two fragments other than H, sooner than it returns to the gas. Otherwise, where no form stays the surface is taken to be clean, though a few molecules may still break there, and where only another form does, whose layer wasn't calculated, the precursor has no rate. A layer is full by our own cut-off on what a further molecule gains, and a missing molecule's site is as it was before the inhibitor came. Further bonds, cross-links and reactions of a molecule's leftover ligands are left out, and only a few sorts of loss were searched. A form that has given off a by-product is assumed not to return, though on a hydroxylated oxide it might, by taking a neighbouring OH's proton.", "the_inhibitor's_fate": {"Mo(110)": {"note": "These leave out its decomposition, which has no calculated rate.", "r²SCAN+rVV10": ["stays unless it decomposes", "stays unless it decomposes", "stays unless it decomposes"], "rev-vdW-DF2": ["stays unless it decomposes", "stays unless it decomposes", "stays unless it decomposes"], "optB88-vdW": ["stays unless it decomposes", "stays unless it decomposes", "stays unless it decomposes"]}, "SiO₂": {"r²SCAN+rVV10": ["reacts too slowly to stay", "doesn't stay", "doesn't stay"], "rev-vdW-DF2": ["reacts too slowly to stay", "doesn't stay", "doesn't stay"], "optB88-vdW": ["reacts too slowly to stay", "doesn't stay", "doesn't stay"], "HSE06-D3(BJ)": ["reacts too slowly to stay", "doesn't stay", "doesn't stay"], "ωB97M-V": ["reacts too slowly to stay", "reacts too slowly to stay", "doesn't stay"]}}, "log10_of_the_precursor's_uptake_on_Mo(110)_over_that_on_SiO₂": {"without the inhibitor": {"r²SCAN+rVV10": [0.0, 0.0, 0.0], "rev-vdW-DF2": [0.1, 0.4, 1.0], "optB88-vdW": [0.0, 0.0, 0.1], "spread": [0.1, 0.4, 1.0]}}, "at_250_C": {"the inhibitor": "By r²SCAN+rVV10, on Mo(110) the inhibitor stays unless it decomposes, and on SiO₂ it doesn't stay. On Mo(110) the layer's form comes from scission of its O–H bond, but a lone molecule mostly reacts by scission of one of its C–H bonds, from which no way to that form was calculated. On Mo(110) no rate is given for the layer's loss by heat. On SiO₂ the inhibitor would react in about 10^3.6 s, so a longer dose or a slightly lower barrier would leave some of it.", "without the inhibitor": "By r²SCAN+rVV10, on Mo(110) the precursor binds by 3.2 eV and stays, and is assumed to be taken up at every collision, which is an upper limit, as any barrier on its way in is left out. On SiO₂ the precursor is taken up by reacting (O–H* + HfCl₄ → O–HfCl₃* + HCl), at about 10^4 s⁻¹. Its calculated uptake is within tenfold on the two by all 3 methods. It's over 1 s⁻¹ on both by all 3 methods."}}, "run_times": {"about": "Measured hours of all the calculations that this pair draws on, most of which other records share. A card is a GPU.", "programs": ["dft", "dft", "PET-MAD-S 1.6.0", "simple-dftd3 1.7"], "r²SCAN+rVV10": {"core_hours": 1317.55}, "rev-vdW-DF2": {"core_hours": 181.85}, "optB88-vdW": {"core_hours": 166.1}, "HSE06-D3(BJ)": {"core_hours": 0.23, "card_hours": 0.08}, "ωB97M-V": {"core_hours": 0.59, "card_hours": 0.17}, "searches, and other runs": {"core_hours": 477.68, "card_hours": 0.24}}}